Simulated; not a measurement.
{"formula": "InAlP2", "space_group": "I-42d", "property": "the gap and the moments in HISS, a hybrid with two range separations", "method": {"name": "a middle-range hybrid, starting from the crystal as relaxed in r²SCAN", "program": "dft", "run_in": "HISS", "in_general": "HISS has exact exchange only at middle range (Lucero et al., 2012). Spin–orbit coupling and zero-point motion are left out. Allowing for those, in our tests it usually beat HSE06 in main-group semiconductors above 1.5 eV (tetrahedral ones mostly within 0.3), copper and silver halides, and wide-gap ionic crystals, though there it stays too narrow. Narrower gaps were too wide, and transition-metal oxides' by up to 3 eV. The DFT code gives the levels and the moments, and our own scripts find the band edges among them.", "caveats": ["The authors of HISS fitted its three parameters partly to the band gaps of a small set of solids, and this crystal may have been among them.", "The real crystal is zinc blende with In and Al at random. This is an ordered model of it, of the chalcopyrite type."]}, "notes": ["The DFT code calculated the crystal as relaxed in r²SCAN, with no atom moved, in HISS, which has exact exchange only at middle range, on PBE: at most 36%, where two electrons are 0.8 Å apart, and none where they meet or are far apart."], "structure": {"cell": {"a": 5.691, "c": 11.327}, "sites": [["In", "4a", 0, 0, 0], ["Al", "4b", 0, 0, 0.5], ["P", "8d", 0.2773, 0.25, 0.125]], "relaxed_in": "r²SCAN", "starting_structure": "a calculated one from the Alexandria database"}, "values": {"band_gap_by_HISS_in_eV": 2.63, "excess_of_the_least_direct_gap_over_the_band_gap_by_HISS_in_eV": 0}, "notes_on_the_results": {"notes": ["Band gap (HISS): 2.63 eV, direct, at Γ. r²SCAN's own gap is 2.00 eV, and direct."]}, "run_times": {"this_calculation": ["HISS single point with band energies (8 atoms, 75 k-points, bands at 3 k-points): 41 s on 16 vCPUs (AMD EPYC)."]}}